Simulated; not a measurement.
{"conductor": "Ir (fcc)", "boundary": "Σ7 (321)[-111] symmetric tilt boundary", "disorientation_deg": 38.2, "guest": "P", "series": ["The resistance that guests add to the Σ7 (321)[-111] symmetric tilt boundary of Ir (fcc)", "The resistance that P adds to conductors' grain boundaries"], "method": "Landauer transmission at zero bias between two semi-infinite perfect crystals, from plane-wave PAW DFT in our DFT code, in r²SCAN, PBEsol, LAK (the meta-GGA of Lebeda, Aschebrock and Kümmel) and PBEsol+SOC (with spin–orbit coupling), all on one structure. The junction's potential comes from a slab of 94 atoms, with about 15 Å or more of each crystal, k-points that span 38 Å or more, a Gaussian smearing of 0.1 eV and no search for lower electronic states. Each crystal's potential comes from a bulk run of its own. The plane waves fade out smoothly around 570 eV in r²SCAN, 330 eV in PBEsol, 570 eV in LAK and 330 eV in PBEsol+SOC. The conductance per area, G, is averaged over the electrons' energies at 300 K, with the atoms at rest, and is summed over 514 inequivalent k-points in r²SCAN, which the program refined. With G₁ and G₂ the perfect crystals' ballistic conductances, the specific resistance is 1/G − (1/G₁ + 1/G₂)/2, a formula that takes the arriving electrons' directions to be randomised. 1 fΩ m² is 10⁻¹⁵ Ω m². Those sizes and methods are of the cell with 3.62 guests per nm². The clean boundary has the same cutoffs, in its own repeat.", "structure_found_by": "The clean boundary is flat, ordered and at 0 K. 1,725 trials on interatomic potentials, ranked by the learned potential PET-MAD, proposed its forms. r²SCAN relaxed the best in a periodic bicrystal, whose boundaries are about 13 Å apart, and this is the lowest that ended soundly, or the simplest that ties with it. It was then set between two perfect crystals at r²SCAN's lattice, which were held at the offset of that bicrystal's grains, and r²SCAN relaxed the 19 Å between them again, in a slab with about 7 Å or more of each. At 1.21 guests per nm², a learned potential proposed the guest's sites, r²SCAN relaxed 8 of them, and the lowest sound one was taken. Each denser cell starts from that site in a smaller repeat, with no new search, so it needn't be the lowest form at its coverage, and whether it would form wasn't calculated. Every cell was relaxed as a bicrystal with guests at one of its two boundaries, whose grains could part and slide, and then between perfect crystals as the clean one was. The guests are an ordered array, and not a random one. The dilute guest had no moment over 0.1 μB, so no cell has spin.", "tests": "On 15 ordered grain boundaries in 11 conductors, 25 Å of each crystal in the slab changed the resistance by at most 0.5%. Relaxing a region about 10 Å thicker around each of those boundaries changed its resistance by at most 2%. As a second code, SIESTA with TBtrans repeated 200 of our smaller ordered boundaries in PBEsol, on the same structures and by the same formula. Of those, 95 had a guest, and 183 were drawn at random. It gave no result on 2 more. Our DFT code's whole resistance differed from SIESTA's by a median 1.3%, and by at most 20%. In seven null tests, in which the guest was the host's own atom in a shaken supercell, the resistance came within 1.5% of the clean boundary's, and our margin for a real change is twice that. Without the refined run, what the guests add in the main method moved by a median 0.2% of the clean boundary's resistance, and by at most 3%, in 51 cells of 19 cases. A null test at copper's coherent twin was then 3.6% off, so without that run the margin is 7% at a boundary that reflects under a tenth.", "lab_check": "We found no usable measurement of what a known amount of an impurity adds to a boundary's resistance. On elemental metals' clean boundaries this method missed its lab check, as in earlier studies, since real polycrystals resisted up to several times as much.", "the_dilute_site": {"about": "In r²SCAN, PBEsol and RPBE, on r²SCAN's structures, scaled to each method's lattice, at a fixed length and at 0 K. A negative energy favours the boundary over the guest's lowest site in the bulk. In 20 tests, twice the area moved such an energy by about 0.04 eV on average (3 to 6% of the mean size), and by 0.2 eV at most. The lab check above isn't of these energies.", "sort": "in place of Ir", "distance_from_the_boundary's_plane_A": 0.4, "segregation_energy_eV": {"r²SCAN": -2.0, "PBEsol": -1.94, "RPBE": -1.82}}, "by_coverage": [{"guests_per_nm2": 1.21, "guests'_spacing_along_their_rows_and_between_those_A": [8.6, 9.6], "doubts": ["Some of these results are doubtful; see the notes after them."], "results": {"r²SCAN": {"specific_resistance_fOhm_m2": 0.77, "conductance_per_fOhm_m2": 0.7877, "perfect_crystal's_ballistic_conductance_per_fOhm_m2": 2.0, "percent_of_channels_reflected": 60.7, "program's_estimate_of_the_k_sum's_error_in_the_conductance_percent": 0.9}, "PBEsol": {"specific_resistance_fOhm_m2": 0.738, "conductance_per_fOhm_m2": 0.8109, "perfect_crystal's_ballistic_conductance_per_fOhm_m2": 2.02, "percent_of_channels_reflected": 59.9, "program's_estimate_of_the_k_sum's_error_in_the_conductance_percent": 1.0}, "LAK": {"specific_resistance_fOhm_m2": 0.826, "conductance_per_fOhm_m2": 0.7497, "perfect_crystal's_ballistic_conductance_per_fOhm_m2": 1.97, "percent_of_channels_reflected": 62.0, "program's_estimate_of_the_k_sum's_error_in_the_conductance_percent": 0.9}, "PBEsol+SOC": {"specific_resistance_fOhm_m2": 0.762, "conductance_per_fOhm_m2": 0.7784, "perfect_crystal's_ballistic_conductance_per_fOhm_m2": 1.91, "percent_of_channels_reflected": 59.3, "program's_estimate_of_the_k_sum's_error_in_the_conductance_percent": 0.9}}, "clean_boundary's_specific_resistance_fOhm_m2": {"r²SCAN": 0.755, "PBEsol": 0.724, "LAK": 0.816, "PBEsol+SOC": 0.743}, "added_resistance_fOhm_m2": {"r²SCAN": 0.015, "PBEsol": 0.015, "LAK": 0.01, "PBEsol+SOC": 0.019}, "added_as_percent_of_the_clean": {"r²SCAN": 2, "PBEsol": 2, "LAK": 1, "PBEsol+SOC": 3}, "agreement": "The change is within our margin of 3% in every method.", "in_r²SCAN": {"guest's_neighbours_within_1.25_times_its_shortest_bonds_A": {"Ir": [2.33, 2.37, 2.38, 2.39, 2.54, 2.88]}, "widening_over_the_clean_boundary_A": 0.01, "grains'_slide_from_the_start_A": 0.11, "largest_change_in_a_distance_under_3.5_A_from_the_start_A": 0.05, "guest's_Bader_charge_e": 0.24}, "notes_on_the_results": {"doubts": ["In r²SCAN and PBEsol and LAK and PBEsol+SOC this cell or the clean one lacks the second, refined self-consistent run, so their difference is less sure.", "In the transmission's longer slab r²SCAN leaves a force of 0.10 eV/Å on a relaxed atom."]}}, {"guests_per_nm2": 3.62, "guests'_spacing_along_their_rows_and_between_those_A": [4.7, 5.9], "doubts": ["Some of these results are doubtful; see the notes after them."], "results": {"r²SCAN": {"specific_resistance_fOhm_m2": 0.798, "conductance_per_fOhm_m2": 0.7708, "perfect_crystal's_ballistic_conductance_per_fOhm_m2": 2.0, "percent_of_channels_reflected": 61.5, "program's_estimate_of_the_k_sum's_error_in_the_conductance_percent": 0.8}, "PBEsol": {"specific_resistance_fOhm_m2": 0.772, "conductance_per_fOhm_m2": 0.7883, "perfect_crystal's_ballistic_conductance_per_fOhm_m2": 2.02, "percent_of_channels_reflected": 60.9, "program's_estimate_of_the_k_sum's_error_in_the_conductance_percent": 0.9}, "LAK": {"specific_resistance_fOhm_m2": 0.844, "conductance_per_fOhm_m2": 0.7406, "perfect_crystal's_ballistic_conductance_per_fOhm_m2": 1.97, "percent_of_channels_reflected": 62.5, "program's_estimate_of_the_k_sum's_error_in_the_conductance_percent": 0.8}, "PBEsol+SOC": {"specific_resistance_fOhm_m2": 0.799, "conductance_per_fOhm_m2": 0.7559, "perfect_crystal's_ballistic_conductance_per_fOhm_m2": 1.91, "percent_of_channels_reflected": 60.4, "program's_estimate_of_the_k_sum's_error_in_the_conductance_percent": 0.9}}, "clean_boundary's_specific_resistance_fOhm_m2": {"r²SCAN": 0.755, "PBEsol": 0.724, "LAK": 0.816, "PBEsol+SOC": 0.743}, "added_resistance_fOhm_m2": {"r²SCAN": 0.043, "PBEsol": 0.049, "LAK": 0.027, "PBEsol+SOC": 0.056}, "added_as_percent_of_the_clean": {"r²SCAN": 6, "PBEsol": 7, "LAK": 3, "PBEsol+SOC": 8}, "agreement": "All 4 methods with a value have it raise the resistance, by 3% to 8%.", "in_r²SCAN": {"guest's_neighbours_within_1.25_times_its_shortest_bonds_A": {"Ir": [2.33, 2.34, 2.36, 2.4, 2.43, 2.85]}, "widening_over_the_clean_boundary_A": 0.0, "grains'_slide_from_the_start_A": 0.53, "largest_change_in_a_distance_under_3.5_A_from_the_start_A": 0.2, "guest's_Bader_charge_e": 0.25}, "notes_on_the_results": {"doubts": ["From its start at the searched site the grains slid by 0.5 Å, and neighbours' distances changed by up to 0.2 Å. So the boundary has changed its form, and the added resistance includes that.", "In r²SCAN and PBEsol and LAK and PBEsol+SOC this cell or the clean one lacks the second, refined self-consistent run, so their difference is less sure."]}}], "the_boundary": {"about": "In r²SCAN, for the clean boundary in the periodic bicrystal. A bond joins atoms within 3.28 Å. An atom is disturbed if its neighbours lie, as a root mean square, over a tenth of the shortest bond from their places in either grain.", "lattice_constants_A": [3.845, 3.845, 3.845], "energy_J_m2": 1.521, "excess_volume_A3_per_A2": 0.28, "repeat's_area_A2": 27.7, "the_boundary's_plane_is": "a glide plane", "disturbed_atoms_per_nm2": 36.2, "net_bonds_missing_per_nm2": 28.9, "shortest_distances_A": {"bicrystal": {"Ir–Ir": 2.52}, "bulk": {"Ir–Ir": 2.72}}}, "structure_at_3.62_guests_per_nm2": {"guest's_place_among_the_atoms_between_counted_from_0": 17, "repeat_in_the_plane_A": [[4.4398, 4.1531, 0.0], [-2.2199, 4.1531, 0.0]], "lower_crystal": {"fills_the_heights_below_A": 3.226, "vectors_A": [[-2.2199, 4.1531, 0.0], [-4.4398, -4.1531, 0.0], [0.0, -2.6698, 0.5138]], "atoms_A": [["Ir", -0.545, 2.827, 6.566]]}, "atoms_between_A": [["Ir", 1.674, 2.24, 3.474], ["Ir", -0.551, 3.718, 4.012], ["Ir", -0.549, 1.054, 4.502], ["Ir", 1.667, 6.686, 5.02], ["Ir", 1.679, 4.025, 5.56], ["Ir", -0.551, 5.504, 6.034], ["Ir", -0.545, 2.837, 6.57], ["Ir", 3.893, 4.317, 7.07], ["Ir", 1.659, 5.786, 7.587], ["Ir", 1.684, 3.121, 8.124], ["Ir", -0.552, 4.601, 8.628], ["Ir", -0.538, 1.939, 9.12], ["Ir", 1.697, 7.557, 9.623], ["Ir", 1.75, 4.877, 10.224], ["Ir", 1.64, 2.2, 10.671], ["Ir", -0.566, 3.764, 11.123], ["Ir", 1.607, 6.696, 12.11], ["P", 3.064, 4.75, 12.228], ["Ir", 0.119, 2.198, 13.018], ["Ir", 0.074, 4.894, 13.504], ["Ir", 2.323, 3.457, 14.055], ["Ir", 2.343, 6.113, 14.621], ["Ir", 0.137, 0.481, 15.087], ["Ir", 0.106, 3.153, 15.563], ["Ir", 0.115, 5.804, 16.125], ["Ir", 2.339, 4.318, 16.617], ["Ir", 2.333, 6.99, 17.144], ["Ir", 0.11, 1.359, 17.648], ["Ir", 0.113, 4.023, 18.158], ["Ir", 2.333, 2.544, 18.675], ["Ir", 2.327, 5.21, 19.19], ["Ir", 2.327, 7.878, 19.701], ["Ir", 0.11, 2.242, 20.203], ["Ir", 0.111, 4.912, 20.732], ["Ir", 2.327, 3.43, 21.238], ["Ir", 2.335, 6.104, 21.76]], "upper_crystal": {"fills_the_heights_above_A": 22.014, "vectors_A": [[2.2199, -4.1531, 0.0], [4.4398, 4.1531, 0.0], [0.0, 2.6698, 0.5138]], "atoms_A": [["Ir", 2.335, 5.209, 19.188]]}}, "run_times": ["r²SCAN relaxation between two leads, in our DFT code (64 atoms): 19 s on one H200.", "r²SCAN relaxation of a bicrystal and its third vector, in our DFT code, 2 runs (144 atoms): 160 to 385 s each on 32 vCPUs (AMD EPYC 9755).", "r²SCAN relaxation between two leads, in our DFT code (192 atoms): 40 s on one H100.", "r²SCAN transmission in our DFT code, 2 runs (94 to 282 atoms): 86 to 474 s each on one H100.", "PBEsol transmission in our DFT code, 2 runs (94 to 282 atoms): 80 to 386 s each on one H100.", "LAK transmission in our DFT code, 2 runs (94 to 282 atoms): 89 to 539 s each on one H100.", "PBEsol+SOC transmission in our DFT code, 3 runs (94 to 282 atoms): 226 to 3,277 s each on one H100.", "r²SCAN transmission in our DFT code (94 atoms): 1,528 s on 32 vCPUs (AMD EPYC 9755).", "PBEsol transmission in our DFT code (94 atoms): 1,118 s on 32 vCPUs (AMD EPYC 9755).", "LAK transmission in our DFT code (94 atoms): 661 s on 32 vCPUs (AMD EPYC).", "r²SCAN relaxation of a bicrystal and its third vector, in our DFT code, 2 runs (48 atoms): 71 to 176 s each on 16 vCPUs (Intel Xeon, Intel Xeon 6975P-C).", "r²SCAN relaxation between two leads, in our DFT code (64 atoms): 212 s on 32 vCPUs (AMD EPYC 9755)."]}